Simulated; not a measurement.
{"formula": "LaTe3", "space_group": "Cmcm", "property": "relaxed structure and ground state", "method": {"name": "rev-vdW-DF2", "program": "VASP 6.6.1", "in_general": "The crystal is relaxed with density functional theory in VASP, a plane-wave PAW code, using rev-vdW-DF2, a nonlocal van der Waals functional, with spin. DFT starts from a learned potential's guess (PET-MAD or PET-OMat) where that lies near the starting structure, and from the starting structure too where the guess goes far. A few collinear magnetic orders are tried wherever a moment survives, and the relaxation keeps the starting symmetry unless such an order lowers it. All this is at 0 K, for perfectly ordered crystals, without zero-point energy, spin–orbit coupling or a Hubbard U. VASP gives the energies, forces and stresses, and our own optimiser moves the atoms and the cell, with the stress corrected for the finite cutoff."}, "structure": {"cell": {"a": 4.414, "b": 26.363, "c": 4.415}, "sites": [["La", "4c", 0, 0.169, 0.25], ["Te", "4c", 0, 0.2958, 0.25], ["Te", "4c", 0, 0.5704, 0.25], ["Te", "4c", 0, 0.9299, 0.25]], "relaxed_in": "rev-vdW-DF2", "starting_structure": "a calculated one from the Materials Project", "before_relaxation": {"space_group": "Cmcm", "cell": {"a": 4.428, "b": 27.172, "c": 4.431}, "sites": [["La", "4c", 0, 0.1705, 0.25], ["Te", "4c", 0, 0.295, 0.25], ["Te", "4c", 0, 0.5734, 0.25], ["Te", "4c", 0, 0.9265, 0.25]]}}, "values": {"volume_Å3_per_atom": 32.11, "density_g_per_cm3": 6.75, "formation_energy_eV_per_atom": -1.1, "band_gap_eV": 0.0, "magnetic_order": "none"}, "notes_on_the_results": {"notes": ["Relaxed LaTe₃: space group Cmcm, 8 atoms in the primitive cell, 32.11 Å³ per atom, 6.75 g/cm³", "Neighbours: La has 9 Te at 3.26 to 3.42 Å. Te1 has 5 La (4 at 3.26 and 1 at 3.35 Å). Te2 has 4 Te at 3.12 Å and 2 La at 3.41 Å. Te3 has 4 Te at 3.12 Å and 2 La at 3.42 Å.", "The strongest bonds, judged by their lengths, form layers, and the shortest contact between those is Te–Te at 4.31 Å.", "Formation energy: −1.100 eV per atom, from double hcp La (space group P6_3/mmc) and trigonal Te (space group P3_121).", "Magnetism: no moments. No lower state came from starting with parallel spins.", "Band gap (rev-vdW-DF2): none, so it is a metal. The density of states at the Fermi level, averaged over about 0.1 eV, is 0.25 per eV per atom."]}, "run_times": {"this_calculation": ["VASP, rev-vdW-DF2 single point, 3 runs (8 atoms, light settings): from 47 s (96 k-points) to 71 s (96 k-points, spin-polarised) on 16 vCPUs, summing to 2.9 min.", "The learned potential PET-OMat, finite-difference Hessian to precondition DFT's relaxation, 2 runs (8 atoms): 7 to 12 s each on 4 vCPUs.", "VASP, rev-vdW-DF2 relaxation, 2 runs (8 atoms, 5 steps): 5.8 min (96 k-points) and 7.4 min (243 k-points) on 16 vCPUs (AMD EPYC).", "VASP, rev-vdW-DF2 single point with band energies (8 atoms, 243 k-points, bands at 96 k-points): 4.3 min on 16 vCPUs (Intel Xeon).", "Together these used 5.4 vCPU-hours."]}}